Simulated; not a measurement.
{"formula": "BiPO4", "space_group": "P2_1/m", "property": "electronic permittivity and Born charges", "method": {"name": "HSE06 perturbation theory, with the ions held, on the structure from r²SCAN", "program": "dft", "known_error": "In our tests of HSE06 on 19 crystals without moments, the electronic permittivity was typically 2% from the measured one, and at worst 35% too low."}, "notes": ["The indices and the reflectance, at normal incidence, hold well below the gap and above the vibrations, and the polarisability is by Clausius and Mossotti's relation. A single permittivity is a mean over directions, and the single index and the reflectance follow from the mean electronic permittivity. The principal indices are listed lowest first, and the birefringence is their spread.", "Tensors have x along a and y in the plane of a and b, and a Born tensor is that of the atom at its site's listed position, with a row for each direction of the field. An element's sites are numbered in the structure's order.", "The structure's stability wasn't tested in HSE06.", "The values leave out spin–orbit coupling.", "The remaining notes are on the crystal's structure and ground state.", "With spin–orbit coupling a gap in r²SCAN is usually too narrow, so it needn't be nearer the real one than the gap without."], "caution": "Some of these results are doubtful; see the notes after them.", "values": {"electronic_permittivity": 3.65, "refractive_index": 1.91, "principal_refractive_indices": [1.859, 1.897, 1.976], "birefringence": 0.117, "reflectance_below_the_gap": 0.098, "electronic_polarisability_Å3_per_formula_unit": 9.13, "electronic_permittivity_tensor": [[3.59, 0, 0.21], [0, 3.6, 0], [0.21, 0, 3.77]], "born_charges_e": [{"site": "Bi", "mean": 4.78, "tensor": [[4.28, 0, 0.63], [0, 5.11, 0], [0.38, 0, 4.95]]}, {"site": "P", "mean": 3.89, "tensor": [[4.06, 0, -0.09], [0, 3.42, 0], [0.91, 0, 4.2]]}, {"site": "O1", "mean": -2.14, "tensor": [[-2.76, 0, -0.28], [0, -0.94, 0], [-0.6, 0, -2.7]]}, {"site": "O2", "mean": -2.06, "tensor": [[-2.69, 0, 0.91], [0, -0.92, 0], [0.92, 0, -2.57]]}, {"site": "O3", "mean": -2.24, "tensor": [[-1.44, -0.19, -0.59], [-0.11, -3.34, -0.5], [-0.8, -0.42, -1.94]]}]}, "structure": {"cell": {"a": 4.729, "b": 7.105, "c": 4.883, "beta": 96.7}, "sites": [["Bi", "2e", 0.1627, 0.25, 0.1398], ["P", "2e", 0.6933, 0.25, 0.6259], ["O", "2e", 0.3675, 0.25, 0.605], ["O", "2e", 0.7639, 0.25, 0.324], ["O", "4f", 0.1741, 0.5801, 0.2094]], "relaxed_in": "r²SCAN", "starting_structure": "a calculated one from the Materials Project"}, "ground_state": {"method": "r²SCAN", "program": "dft", "energy_above_hull_meV_per_atom": 0, "magnetic_order": "none"}, "notes_on_the_results": {"notes": ["Those differ slightly, which adds to the error of any difference between the runs, and can by itself fail a check.", "The field's first k-mesh was too coarse, so HSE06's response is from a finer one.", "The remaining notes are on the crystal's structure and ground state.", "The crystal's relaxation moved far from the starting structure.", "Without spin–orbit coupling, a wide gap in r²SCAN of an oxide of Bi is typically within about 10% of the measured edge of absorption."]}, "run_times": {"this_property": ["HSE06 single point (12 atoms, 16 k-points): 8 s on 16 vCPUs (AMD EPYC).", "HSE06 DFPT permittivity and Born charges with their ground state (12 atoms, 16 k-points): 3.0 min on 16 vCPUs (AMD EPYC).", "HSE06 DFPT permittivity and Born charges with their ground state (12 atoms, 60 k-points, further k-points of its own for the field's response): 88 s on 16 vCPUs (AMD EPYC).", "Together these used 74 vCPU-minutes."]}}